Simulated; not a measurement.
{"formula": "BaB4S7", "space_group": "Pmn2_1", "property": "band gap", "method": {"name": "HSE06, without phonons or spin–orbit coupling, but for the values that name the coupling", "program": "dft", "known_error": "In our tests on 150 semiconductors to which it gave 1 to 4 eV, HSE06 missed the measured gap by 0.3 eV on average, and was up to about 1 eV too narrow in ionic ones."}, "structure": {"cell": {"a": 13.388, "b": 5.581, "c": 5.38}, "sites": [["Ba", "2a", 0, 0.1987, 0], ["B", "4b", 0.1243, 0.6715, 0.4076], ["B", "4b", 0.248, 0.1761, 0.4302], ["S", "2a", 0, 0.8093, 0.5247], ["S", "4b", 0.1284, 0.7126, 0.0527], ["S", "4b", 0.1283, 0.3415, 0.5037], ["S", "4b", 0.2371, 0.8459, 0.5536]], "relaxed_in": "r²SCAN", "starting_structure": "a calculated one from the Alexandria database"}, "values": {"band_gap_eV": 3.78, "gap_type": "direct", "valence_top_at": "Γ", "conduction_bottom_at": "Γ", "least_direct_gap_eV": 3.78, "band_gap_with_spin_orbit_eV": 3.76}, "ground_state": {"method": "r²SCAN", "program": "dft", "energy_above_hull_meV_per_atom": 15, "band_gap_eV": 3.16, "magnetic_order": "none"}, "notes_on_the_results": {"notes": ["The gap with spin–orbit coupling is HSE06's, less the 0.02 eV that the coupling takes from the gap in r²SCAN on this structure."]}, "run_times": {"this_property": ["HSE06 single point with band energies (24 atoms, 18 k-points, bands at 10 k-points): 55 s on 16 vCPUs (AMD EPYC).", "r²SCAN+SOC single point with band energies (24 atoms, 24 k-points, with a search for the band edges over many further k-points): 2.3 min on 16 vCPUs (AMD EPYC).", "Together these used 52 vCPU-minutes.", "Of these, the runs added for a study of the band edges with spin–orbit coupling (methods run: r²SCAN+SOC) used 37 vCPU-minutes.", "A calculation may also rest on runs that weren't added for it."]}}